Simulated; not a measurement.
{"material": "amorphous SiO₂/largely crystalline HfO₂ with an oxide layer of 75% Mo and 25% Ta", "family": "dipole layers between amorphous silica and largely crystalline hafnia", "design": {"dopant": "Ta", "codopant": "Mo", "share": 75}, "added_cations_1e14_per_cm2": {"Mo": 5.44, "Ta": 1.81}, "method": "Learned potentials made this structure. NEP89 quenched the two films, and PET-MAD relaxed them, and then, with every mass set to 25 u, melted the middle of the stack at 5000 K, held it at 3200 K for 4.5 ps, cooled it to 1400 K in 9 ps and then to 100 K, and relaxed it. r²SCAN at 500 eV (PAW, Γ point, dipole correction) then relaxed it for up to 12 steps, towards 0.12 eV/Å. Atoms tagged 0 stayed where the potentials put them, and those tagged 2 moved as one body. The undoped stacks' and crystalline oxides' values were calculated beforehand in the DFT code, with the same PAW files. A threshold shift is the vacuum step of a blank, which is the same stack with a layer of HfO₂, less this stack's.", "check_against_measurements": "This method missed its check: for six elements, differences between mean shifts were 0.32 V off, where 0.25 was allowed and predicting no change gives 0.44. That supports a large change's direction, and not its size. The other quantities are unchecked. No measured shift was compared for Mo.", "limits": "There is no silicon channel, gate metal or fixed charge, and the layer was put at the interface by hand. The potentials have no explicit long-range electrostatics. PET-MAD's energies favour large dipoles more than r²SCAN's do, so it probably exaggerates differences between layers. The slab's free faces can set its gap. The melt's height is fixed by an assumed volume for each oxide, which the added thickness mostly repeats.", "note": "This is one small glass. Its step scatters from glass to glass by 0.6 to 1.2 V, depending on the layer, so only the mean of many is a prediction. A state's shares are as the DFT code divides it among the atoms, and another division would give other shares.", "zero_of_the_shifts": "The blank only adds HfO₂ to HfO₂, which should shift nothing, yet its vacuum step lies 0.26 ± 0.05 V from that of the stack with no layer, for an unknown cause. So the zero of these shifts is unsure by about that much, and those from the blank were mostly more negative than the measured ones.", "threshold_shift_of_all_cells_V": {"mean": -0.42, "standard_error": 0.08, "cells": 127, "mean_from_the_stack_with_no_layer": -0.156}, "r2SCAN": {"vacuum_step_hafnia_less_silica_eV": -0.534, "slab_gap_eV": 1.44, "highest_filled_state_shares": {"O": 0.95, "Si": 0.0, "Hf": 0.05, "Mo": 0.0, "Ta": 0.0}, "lowest_empty_state_shares": {"O": 0.38, "Si": 0.01, "Hf": 0.0, "Mo": 0.6, "Ta": 0.0}, "threshold_shift_V": -1.111, "largest_force_left_eV_per_angstrom": 0.556, "dopants": {"Mo": {"effective_coordination_number": 4.01, "oxygen_bond_angstrom": 1.782, "share_of_its_oxygens_on_Si": 0.29, "share_of_its_oxygens_on_Hf": 0.21}, "Ta": {"effective_coordination_number": 4.14, "oxygen_bond_angstrom": 1.88, "share_of_its_oxygens_on_Si": 0.33, "share_of_its_oxygens_on_Hf": 0.44}}, "Si_O_Si_bridges": 43, "oxygens_on_one_Si": 10, "O_O_bonds": 0}, "structure_from_the_learned_potentials": {"cell_angstrom": [10.5, 10.5, 31.0], "elements": "O O O O O O Si Si Si O O O Si O Si Si Si Si O O O O O Si O O O Si O O Si O O O Si O O O Si O O Si O O O O O Si Si O Si O O O O O Si O O Si O Si O Si Si Si O O Si O O O O Hf Hf O Hf Hf O O Hf O O O Hf O O O O O O O Hf O Hf O O O O O Hf Hf O O O Hf Hf Hf O Hf O Hf O O O Hf O Hf O O O O O Hf O O O O O Hf O O Hf O Hf O O O Hf O O Hf Hf O O Mo O Mo O Mo O O Ta Mo O O O O O O Ta Mo O Mo O O O O O O O O O O O", "tags": "1100110000001101000110000111010110110110110000010000101110000101010101111222211212222121212221212122212221121111211212122121111222121111111122121111111111111111111111111111111", "positions_angstrom": [[8.875, 2.724, 14.543], [3.223, 5.483, 10.802], [2.245, 6.961, 6.168], [9.739, 0.756, 5.381], [0.437, 1.285, 11.162], [7.114, 10.261, 10.454], [4.377, 3.445, 6.949], [8.325, 4.834, 6.729], [2.793, 5.748, 7.096], [3.972, 4.904, 6.317], [1.731, 2.239, 9.019], [9.006, 8.667, 5.709], [9.112, 7.007, 14.755], [0.003, 7.4, 14.049], [6.05, 4.673, 8.957], [7.938, 10.339, 11.882], [5.438, 9.182, 6.785], [8.047, 7.608, 6.506], [8.058, 1.578, 7.152], [1.649, 3.479, 11.31], [3.682, 7.991, 10.557], [2.16, 9.079, 7.918], [0.265, 2.458, 6.958], [9.608, 6.411, 8.74], [4.755, 3.789, 8.509], [7.22, 4.078, 9.971], [8.725, 3.862, 12.111], [0.485, 10.205, 11.341], [3.973, 8.956, 6.11], [7.839, 1.355, 12.448], [6.451, 1.424, 7.03], [4.447, 10.458, 10.535], [1.265, 5.618, 12.633], [10.213, 9.863, 7.588], [8.743, 4.278, 10.53], [9.876, 3.28, 9.887], [1.187, 9.284, 5.511], [5.506, 6.051, 9.612], [2.407, 4.726, 11.928], [9.506, 5.06, 7.842], [9.278, 5.824, 10.24], [1.328, 6.477, 13.981], [5.422, 9.258, 8.428], [1.712, 4.614, 7.568], [3.032, 2.526, 6.835], [6.487, 8.022, 6.379], [5.645, 2.652, 6.317], [3.977, 6.555, 9.872], [9.346, 2.083, 6.292], [3.34, 6.514, 8.408], [2.411, 8.58, 6.382], [6.914, 4.845, 7.576], [8.116, 8.141, 15.352], [8.411, 7.38, 8.115], [9.521, 9.88, 12.018], [2.014, 9.797, 11.79], [0.784, 2.587, 10.307], [0.404, 7.352, 8.512], [8.251, 6.157, 5.792], [1.647, 2.975, 7.59], [6.047, 0.08, 6.226], [3.564, 9.376, 11.385], [5.942, 1.275, 8.562], [8.047, 2.812, 13.142], [10.173, 9.781, 5.967], [5.745, 10.449, 9.522], [8.738, 3.546, 5.808], [8.113, 6.356, 13.618], [0.667, 8.96, 8.532], [3.466, 4.231, 13.084], [0.355, 9.397, 9.991], [6.157, 7.527, 17.421], [2.152, 1.821, 21.294], [2.038, 4.434, 24.087], [9.035, 4.428, 24.093], [0.286, 0.293, 23.795], [0.291, 7.018, 25.188], [7.133, 8.251, 21.528], [5.467, 5.149, 18.394], [7.289, 5.543, 23.808], [0.43, 2.729, 21.522], [7.289, 0.294, 23.802], [5.54, 5.874, 25.619], [0.27, 3.014, 23.604], [3.787, 1.765, 25.188], [0.064, 9.646, 19.894], [2.036, 0.625, 25.605], [8.77, 8.975, 17.96], [5.535, 3.062, 25.572], [2.021, 9.535, 22.037], [2.046, 8.318, 25.551], [3.805, 8.267, 23.599], [0.282, 1.766, 25.187], [4.947, 2.681, 11.218], [3.796, 7.02, 25.187], [7.309, 1.389, 19.764], [9.042, 8.315, 25.565], [10.417, 6.539, 20.895], [2.042, 5.878, 25.611], [2.03, 3.064, 25.554], [5.542, 9.68, 24.083], [0.409, 8.464, 21.399], [9.038, 0.62, 25.613], [3.791, 0.294, 23.793], [5.546, 8.316, 25.563], [7.512, 2.572, 21.408], [5.536, 0.38, 20.066], [5.541, 4.429, 24.096], [7.601, 6.377, 21.058], [3.811, 2.88, 21.403], [1.971, 4.347, 21.944], [8.849, 0.005, 19.446], [5.533, 0.619, 25.61], [4.36, 1.524, 13.609], [2.264, 7.236, 21.026], [7.285, 1.766, 25.195], [5.557, 9.573, 21.97], [9.037, 9.679, 24.086], [2.65, 7.372, 13.906], [9.044, 5.872, 25.617], [3.795, 3.015, 23.606], [1.404, 5.543, 15.298], [3.793, 5.542, 23.803], [4.158, 3.629, 18.096], [5.544, 1.714, 21.635], [7.18, 9.271, 12.872], [9.071, 4.035, 21.976], [9.029, 3.063, 25.57], [7.283, 3.013, 23.61], [2.039, 9.684, 24.079], [8.977, 9.123, 21.942], [0.288, 5.54, 23.802], [3.729, 8.568, 21.386], [0.28, 3.997, 19.929], [5.863, 5.407, 20.39], [7.376, 4.008, 20.04], [9.355, 1.517, 21.102], [5.462, 4.276, 21.956], [1.807, 5.531, 20.189], [5.236, 7.193, 21.004], [0.285, 8.265, 23.602], [7.294, 7.02, 25.194], [9.096, 5.226, 20.204], [7.295, 8.264, 23.604], [2.247, 9.93, 14.779], [6.663, 7.553, 13.362], [5.461, 7.474, 14.597], [3.515, 8.875, 14.589], [4.915, 10.037, 15.315], [8.593, 2.423, 16.45], [4.169, 5.304, 16.293], [4.642, 2.324, 16.504], [0.787, 4.923, 16.966], [5.605, 0.834, 16.289], [3.334, 6.653, 18.599], [7.214, 1.104, 15.601], [4.245, 9.184, 12.863], [5.937, 6.816, 12.046], [8.4, 6.137, 18.531], [3.626, 4.468, 20.008], [8.071, 7.468, 17.292], [4.836, 2.973, 12.87], [3.583, 8.042, 16.312], [4.447, 6.701, 17.274], [7.314, 3.284, 17.108], [9.399, 6.221, 16.154], [10.006, 3.554, 16.845], [3.988, 9.671, 19.827], [5.803, 0.163, 17.859], [7.16, 9.409, 19.918], [0.759, 6.062, 18.378], [6.541, 3.383, 13.508], [2.22, 3.908, 17.571], [4.43, 2.134, 19.382], [9.067, 1.16, 17.606]]}, "structure_after_r2SCAN": {"cell_angstrom": [10.5, 10.5, 31.0], "elements": "O O O O O O Si Si Si O O O Si O Si Si Si Si O O O O O Si O O O Si O O Si O O O Si O O O Si O O Si O O O O O Si Si O Si O O O O O Si O O Si O Si O Si Si Si O O Si O O O O Hf Hf O Hf Hf O O Hf O O O Hf O O O O O O O Hf O Hf O O O O O Hf Hf O O O Hf Hf Hf O Hf O Hf O O O Hf O Hf O O O O O Hf O O O O O Hf O O Hf O Hf O O O Hf O O Hf Hf O O Mo O Mo O Mo O O Ta Mo O O O O O O Ta Mo O Mo O O O O O O O O O O O", "tags": "1100110000001101000110000111010110110110110000010000101110000101010101111222211212222121212221212122212221121111211212122121111222121111111122121111111111111111111111111111111", "positions_angstrom": [[8.732, 2.828, 14.64], [3.301, 5.49, 10.775], [2.245, 6.961, 6.168], [9.739, 0.756, 5.381], [0.591, 1.329, 11.214], [7.16, 10.31, 10.436], [4.377, 3.445, 6.949], [8.325, 4.834, 6.729], [2.793, 5.748, 7.096], [3.972, 4.904, 6.317], [1.731, 2.239, 9.019], [9.006, 8.667, 5.709], [9.307, 7.355, 14.875], [0.172, 7.659, 14.083], [6.05, 4.673, 8.957], [7.989, 10.418, 11.861], [5.438, 9.182, 6.785], [8.047, 7.608, 6.506], [8.058, 1.578, 7.152], [1.55, 3.666, 11.266], [3.758, 8.005, 10.579], [2.16, 9.079, 7.918], [0.265, 2.458, 6.958], [9.608, 6.411, 8.74], [4.755, 3.789, 8.509], [7.215, 4.08, 9.97], [8.654, 3.936, 12.158], [0.554, 10.245, 11.342], [3.973, 8.956, 6.11], [7.878, 1.42, 12.458], [6.451, 1.424, 7.03], [4.495, 10.468, 10.56], [1.378, 5.901, 12.568], [10.213, 9.863, 7.588], [8.721, 4.283, 10.563], [9.826, 3.239, 9.933], [1.187, 9.284, 5.511], [5.543, 6.077, 9.592], [2.396, 4.851, 11.903], [9.506, 5.06, 7.842], [9.281, 5.818, 10.239], [1.4, 6.597, 14.013], [5.422, 9.258, 8.428], [1.712, 4.614, 7.568], [3.032, 2.526, 6.835], [6.487, 8.022, 6.379], [5.645, 2.652, 6.317], [4.02, 6.586, 9.856], [9.346, 2.083, 6.292], [3.34, 6.514, 8.408], [2.411, 8.58, 6.382], [6.914, 4.845, 7.576], [8.35, 8.522, 15.46], [8.411, 7.38, 8.115], [9.567, 9.96, 11.986], [2.058, 9.768, 11.791], [0.788, 2.63, 10.315], [0.404, 7.352, 8.512], [8.251, 6.157, 5.792], [1.647, 2.975, 7.59], [6.047, 0.08, 6.226], [3.619, 9.386, 11.42], [5.942, 1.275, 8.562], [7.983, 2.871, 13.198], [10.173, 9.781, 5.967], [5.77, 10.452, 9.524], [8.738, 3.546, 5.808], [8.266, 6.611, 13.817], [0.667, 8.96, 8.532], [3.4, 4.273, 13.065], [0.404, 9.466, 9.977], [6.213, 7.661, 17.326], [1.735, 2.301, 21.477], [1.617, 4.915, 24.257], [8.614, 4.909, 24.263], [-0.134, 0.774, 23.965], [-0.129, 7.498, 25.358], [6.695, 8.705, 21.706], [5.264, 5.468, 18.483], [6.868, 6.024, 23.978], [0.005, 3.182, 21.704], [6.868, 0.775, 23.972], [5.12, 6.355, 25.789], [-0.15, 3.495, 23.774], [3.367, 2.246, 25.358], [-0.282, 10.137, 20.094], [1.616, 1.106, 25.775], [8.472, 9.323, 18.232], [5.114, 3.543, 25.742], [1.613, 9.966, 22.215], [1.626, 8.798, 25.721], [3.384, 8.748, 23.77], [-0.138, 2.247, 25.357], [4.914, 2.837, 11.088], [3.375, 7.501, 25.357], [6.91, 1.842, 19.954], [8.621, 8.796, 25.735], [10.009, 6.98, 20.972], [1.621, 6.359, 25.781], [1.609, 3.545, 25.724], [5.121, 10.16, 24.253], [0.009, 8.915, 21.559], [8.617, 1.1, 25.783], [3.37, 0.775, 23.963], [5.125, 8.797, 25.733], [7.067, 3.04, 21.602], [5.134, 0.813, 20.27], [5.12, 4.91, 24.266], [7.144, 6.941, 20.893], [3.402, 3.352, 21.558], [1.601, 4.807, 22.108], [8.46, 0.43, 19.712], [5.112, 1.1, 25.781], [4.164, 1.524, 13.309], [1.858, 7.726, 21.051], [6.865, 2.247, 25.365], [5.152, 10.067, 22.13], [8.616, 10.16, 24.256], [2.808, 7.37, 14.159], [8.624, 6.353, 25.787], [3.375, 3.496, 23.776], [1.269, 5.497, 15.179], [3.372, 6.022, 23.973], [3.85, 3.969, 18.202], [5.124, 2.191, 21.829], [7.239, 9.347, 12.846], [8.65, 4.511, 22.148], [8.608, 3.544, 25.741], [6.863, 3.493, 23.78], [1.619, 10.164, 24.25], [8.556, 9.593, 22.075], [-0.133, 6.021, 23.972], [3.312, 9.01, 21.563], [-0.137, 4.446, 20.089], [5.34, 5.909, 20.538], [6.891, 4.484, 20.264], [8.932, 1.977, 21.322], [5.016, 4.767, 22.112], [1.358, 5.953, 20.396], [4.839, 7.604, 21.483], [-0.135, 8.746, 23.772], [6.873, 7.5, 25.364], [8.635, 5.638, 20.354], [6.874, 8.745, 23.775], [2.138, 9.92, 14.692], [6.754, 7.66, 13.431], [5.568, 7.685, 14.68], [3.531, 9.02, 14.655], [4.733, 10.446, 15.303], [8.446, 2.749, 16.594], [3.562, 5.725, 16.757], [4.544, 2.681, 16.641], [0.777, 5.146, 16.983], [5.394, 1.121, 16.461], [3.786, 7.489, 19.032], [7.066, 1.328, 15.926], [4.286, 9.202, 12.901], [6.043, 6.806, 12.174], [8.434, 6.385, 18.502], [3.246, 4.947, 20.061], [8.116, 7.803, 17.361], [4.744, 3.005, 12.754], [3.692, 8.4, 16.423], [4.445, 7.054, 17.518], [7.168, 3.699, 17.104], [9.611, 6.616, 16.286], [9.829, 3.925, 16.904], [3.544, 10.178, 20.048], [5.381, 0.438, 18.034], [6.734, 9.849, 20.091], [1.02, 6.293, 18.387], [6.428, 3.352, 13.497], [1.963, 3.856, 17.562], [4.053, 2.566, 19.569], [8.805, 1.586, 17.893]]}, "run_times": ["melt and quench of 2 cells with the learned potential PET-MAD, 64 runs (175 atoms): 2,414 to 6,155 s each on 4 vCPUs (AMD EPYC, Intel Xeon).", "r²SCAN relaxation, 128 runs (175 atoms): 132 to 1,248 s each on 16 vCPUs (AMD EPYC, Intel Xeon).", "HSE06 single point, 4 runs (175 atoms): 655 to 1,782 s each on 16 vCPUs (AMD EPYC, Intel Xeon)."]}